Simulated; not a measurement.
{"formula": "WMoS4", "space_group": "Amm2", "property": "thermal expansion", "method": {"name": "harmonic phonons by finite displacements in r²SCAN+rVV10", "program": "Our DFT code for the forces and phonopy 4.13 for the interpolation, with our own scripts for the force constants and sums", "known_error": "In our tests of r²SCAN, 11 of 136 crystals with a measured structure had an imaginary mode, and in 7 crystals whose lowest mode was at 20i to 73i cm⁻¹, VASP's lay within 9 cm⁻¹ of it."}, "notes": ["Wavevectors q are in the reciprocal axes of the conventional cell. After ≡ comes the shortest equivalent one.", "The values leave out spin–orbit coupling.", "The remaining notes are on the crystal's structure and ground state.", "The gap in r²SCAN+rVV10 is typically 20 to 30% too narrow, by our tests."], "caution": "The crystal's structure or ground state is in some doubt; see the notes after the results.", "structure": {"cell": {"a": 3.179, "b": 12.642, "c": 5.488}, "sites": [["W", "2a", 0, 0, 0], ["Mo", "2b", 0.5, 0, 0.4978], ["S", "4d", 0, 0.1233, 0.3319], ["S", "4e", 0.5, 0.1231, 0.8329]], "relaxed_in": "r²SCAN+rVV10", "starting_structure": "a calculated one from the Open Quantum Materials Database"}, "values": {"mean_linear_expansion_at_300_K_1e-6_per_K": null}, "ground_state": {"method": "r²SCAN+rVV10", "program": "our DFT code", "energy_above_hull_meV_per_atom": 3, "magnetic_order": "none"}, "notes_on_the_results": {"notes": ["No expansion was calculated, since the quasi-harmonic approximation needs every phonon to be real.", "There are imaginary modes at 1 of the 8 wavevectors that were calculated. The lowest calculated mode is 19i cm⁻¹ at the zone-boundary point q = (0, 0, 1) ≡ (0, 1, 0). It has 45% of its kinetic energy on W, 32% on S and 24% on Mo, and moves the atoms mostly along c. So the crystal would probably distort at 0 K, unless zero-point motion prevents it. Heat can make such a structure stable, which harmonic phonons can't show.", "The remaining notes are on the crystal's structure and ground state.", "The crystal's relaxation moved far from the starting structure."]}, "run_times": {"this_property": ["Our DFT code, r²SCAN+rVV10 single point, 13 runs (6 atoms, 256 k-points): 14 to 20 s each on 4 vCPUs, summing to 3.6 min.", "Our DFT code, r²SCAN+rVV10 single point, 56 runs: from 7 s (12 atoms, 128 k-points) to 23 s (24 atoms, 64 k-points) on 16 vCPUs (AMD EPYC), summing to 12 min.", "Our DFT code, r²SCAN DFPT permittivity and Born charges with their ground state (6 atoms, 168 k-points, further k-points of its own for the field's response): 8 s on 16 vCPUs (AMD EPYC).", "phonopy, phonon spectrum and thermal properties from given force constants (6 atoms): 2 s on 4 vCPUs (AMD EPYC).", "phonopy, phonon density of states from given force constants (6 atoms): 2 s on 4 vCPUs (Intel Xeon).", "Together these used 3.6 vCPU-hours."]}}